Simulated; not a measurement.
{"formula": "Hf2ZrNi4Bi2Sb2", "space_group": "I-42m", "property": "Mössbauer parameters", "of": {"nucleus": "121Sb"}, "method": {"name": "r²SCAN", "program": "dft", "known_error": "In our tests its isomer shifts missed 16 measured ones by 0.5 mm/s on average, and its quadrupole couplings missed 83 measured ones of various elements, three of them Sb's, by 10% in the median."}, "notes": ["The parameters are for atoms at rest. Velocities are for the γ ray of 37.13 keV. The coupling is eQVzz, for the ground level's tabulated quadrupole moment Q of −543 mb (Stone, IAEA, INDC(NDS)-0833, 2021).", "The isomer shift is against InSb, from the density at the nucleus by a straight line that is fitted to the measured shifts of 16 sites. In our tests that line put InSb itself at +0.47 mm/s, and not at zero. How well it ranks similar crystals hasn't been tested.", "Spin–orbit coupling is left out, which can move the gradients at and beside Hf, Bi and Sb. In our tests it moved some heavy elements' by next to nothing, and Bi's in Bi₂Se₃ by over half."], "caution": "The crystal's structure or ground state is in some doubt; see the notes after the results.", "values": {"sites": {"Sb": {"isomer_shift_mm_per_s": 2.17, "quadrupole_coupling_mm_per_s": -2.5, "Vzz_1e21_V_per_m2": 5.71, "asymmetry": 0.01, "Vzz_axis": "at right angles to c"}}}, "structure": {"cell": {"a": 6.141, "c": 11.959}, "sites": [["Hf", "4d", 0, 0.5, 0.25], ["Zr", "2a", 0, 0, 0], ["Ni", "8i", 0.2365, 0.2365, 0.1266], ["Bi", "4e", 0, 0, 0.2692], ["Sb", "4c", 0, 0.5, 0]], "relaxed_in": "r²SCAN", "starting_structure": "a calculated one from the Open Quantum Materials Database"}, "ground_state": {"method": "r²SCAN", "program": "dft", "energy_above_hull_meV_per_atom": 17, "magnetic_order": "none"}, "notes_on_the_results": {"notes": ["By Löwdin's projections, Sb's valence shell holds 1.57 s and 3.83 p electrons, of which the p orbital along the axis of Vzz holds 1.27 electrons, and the two across it 1.28 each on average. These counts move charge from anions to cations, so they compare only between sites with like neighbours, and to about 0.03 electron. In our tests an imbalance of under 0.2 electron followed the gradient poorly. In a few test crystals an s electron was worth about −19 mm/s of shift, and a p electron +1.", "The remaining notes are on the crystal's structure and ground state.", "Without spin–orbit coupling, a narrow gap in r²SCAN of a compound of Sb, Te, Hg or Tl can be too wide as well as too narrow."]}, "run_times": {"this_property": ["r²SCAN single point with electric field gradients (11 atoms, 200 k-points): 29 s on 4 vCPUs (AMD EPYC).", "r²SCAN single point (11 atoms, 200 k-points): 40 s on 4 vCPUs (AMD EPYC).", "Together these used 4.6 vCPU-minutes."]}}